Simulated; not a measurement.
{"formula": "In2Te2Se", "space_group": "Cc", "property": "piezoelectric response", "method": {"name": "r²SCAN+rVV10, from the Berry phases and stresses of strained cells, the Born charges and the vibrations at Γ, at 0 K, with the response to a field in r²SCAN", "program": "dft", "known_error": "In our tests of r²SCAN on three crystals like wurtzite, d₃₃ was 2 to 20% from the measured one, and a soft crystal's coefficients, or those whose electrons' and atoms' parts largely cancel, can be much further off."}, "notes": ["The coefficients are the independent ones of one domain, in Voigt's notation, with x along a and y in the plane of a and b. e is for a held strain, and d for a free crystal.", "The values leave out spin–orbit coupling.", "The remaining notes are on the crystal's structure and ground state.", "The gap in r²SCAN+rVV10 is typically 20 to 30% too narrow, by our tests.", "With spin–orbit coupling a gap in r²SCAN+rVV10 is usually too narrow, so it needn't be nearer the real one than the gap without."], "values": {"largest_longitudinal_e_C_per_m2": 0.31, "largest_longitudinal_d_pC_per_N": 7.6, "largest_shear_d_pC_per_N": 11.4, "size_of_hydrostatic_d_pC_per_N": 3.1, "largest_longitudinal_g_mV_m_per_N": 77.1, "largest_thickness_coupling_k2_percent": 1.9, "largest_shear_thickness_coupling_k2_percent": 2.2, "largest_clamped_film_e31f_C_per_m2": 0.24, "largest_harvesting_figure_GPa": 0.5, "e_C_per_m2": {"e11": -0.22, "e12": 0.17, "e13": -0.01, "e15": -0.14, "e24": 0.01, "e26": 0.11, "e31": -0.11, "e32": -0.15, "e33": 0.07, "e35": -0.03}, "d_pC_per_N": {"d11": -5.5, "d12": 5.5, "d13": 0.0, "d15": -7.7, "d24": 7.4, "d26": 8.5, "d31": -0.9, "d32": -4.2, "d33": 1.9, "d35": -4.2}, "elastic_constants_GPa": {"C11": 51.7, "C12": 17.1, "C13": 10.8, "C22": 41.7, "C23": 7.1, "C33": 53.4, "C44": 7.1, "C55": 11.2, "C66": 16.6, "C15": 4.2, "C25": -5.0, "C35": -1.8, "C46": -4.7}}, "structure": {"cell": {"a": 7.445, "b": 12.829, "c": 7.536, "beta": 109.44}, "sites": [["In", "4a", 0, 0.0895, 0], ["In", "4a", 0.046, 0.2575, 0.5094], ["Te", "4a", 0.1494, 0.2773, 0.9034], ["Te", "4a", 0.1939, 0.076, 0.3937], ["Se", "4a", 0.1397, 0.4185, 0.3629]], "relaxed_in": "r²SCAN+rVV10", "starting_structure": "a calculated one, made by putting other elements into a structure from the Materials Project or the Crystallography Open Database and relaxing it with the learned potential PET-OMat"}, "ground_state": {"method": "r²SCAN+rVV10", "program": "dft", "energy_above_hull_meV_per_atom": 11, "magnetic_order": "none"}, "notes_on_the_results": {"notes": ["The longitudinal e is largest in size along (x, y, z) = (0.92, 0.00, 0.38), at −0.31 C/m². Of that, +0.45 comes from the electrons with the atoms held, and −0.76 from the atoms' shifts.", "A plate's most nearly longitudinal thickness vibration has a coupling k² of up to 1.9%, with the plate's normal along (x, y, z) = (0.90, 0.00, 0.43). Along it, the static permittivity with the cell held is 10.9, and the stiffness against stretching is 51 GPa. A shear thickness vibration's k² is up to 2.2%, with the normal along (x, y, z) = (0.86, 0.51, 0.04). Its motion is along (x, y, z) = (−0.39, 0.76, −0.51), with an e of 0.20 C/m² in size and a stiffness at zero field of 17.9 GPa. The static permittivity along that normal is 11.1.", "In a film that its substrate holds in the plane, the transverse coefficient e₃₁,f, which is the charge on its faces for a stretch in the plane, is up to 0.24 C/m² in size, with the film's normal along (x, y, z) = (−0.83, 0.00, 0.55). With that normal, e₃₁,f is −0.24 C/m² for a stretch along (x, y, z) = (0.00, 1.00, 0.00), against +0.16 for one across that. Of the −0.24, +0.46 comes from the electrons with the atoms held, and −0.70 from the atoms' shifts. The harvesting figure e₃₁,f²/ε is up to 0.5 GPa, with the normal along (x, y, z) = (−0.87, 0.00, 0.49), where the film's relative permittivity is 13.2.", "In size, the largest longitudinal d is 7.6 pC/N, along (x, y, z) = (0.91, 0.00, 0.41). The largest voltage coefficient g of a plate with electrodes on its faces, which is d over the free crystal's permittivity, both along its normal, is 77.1 mV m/N, along (x, y, z) = (0.92, 0.00, 0.39). The largest shear coefficient of any cut is 11.4 pC/N in size, with the field along (x, y, z) = (0.87, 0.48, 0.14), and the shear in a plane that contains the field. The hydrostatic coefficient, which is the polarisation that an equal pressure on all sides gives, is 3.1 pC/N in size."]}, "run_times": {"this_property": ["r²SCAN+rVV10 finite-difference Γ-point phonons with their ground state (10 atoms, 84 k-points): 3.0 min on 16 vCPUs (AMD EPYC).", "r²SCAN DFPT permittivity and Born charges with their ground state (10 atoms, 84 k-points, 288-point k-mesh for the density and further k-points of its own for the field's response): 2.4 min on 16 vCPUs (AMD EPYC).", "r²SCAN+rVV10 single point with Berry-phase polarisation, 9 runs (10 atoms, 5×5×5 k-mesh): 49 to 82 s each on 16 vCPUs, summing to 10 min.", "Together these used 4.1 vCPU-hours."]}}